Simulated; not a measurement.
{"property": "formation energy and charge levels of a defect in a 2D semiconductor or insulator", "host": "monolayer MoS₂ (2H)", "formula": "MoS2", "defect": "an interstitial of B inside the layer", "symbol": "B_i", "series": ["Interstitials in monolayer MoS₂, with what is put in changing", "Monolayers with B as an interstitial, with the host changing"], "method": "Plane-wave PAW DFT in our DFT code, on a free-standing monolayer that repeats only in its plane, with no symmetry and no vibrations. r²SCAN+rVV10 made 102 rough relaxations in a cell of 48 sites at one k-point, from different sites, remade bonds, random moves and net spins, and from the lowest neutral shapes among 120 relaxations in the learned potential PET-MAD and in another. r²SCAN+rVV10 relaxed the lowest few at each charge in the main cell of 108 sites at Γ, and HSE06, which has no dispersion here, relaxed the lowest few of those, and each charge's shape at the next. r²SCAN+rVV10 also tried HSE06's lowest. rev-vdW-DF2 relaxed only r²SCAN+rVV10's lowest, or failing that HSE06's. Each of these three functionals has its own lattice, which is held. Forces were brought under 0.025 eV/Å. The charges from −2 to +2 were tried. The screened hybrid is a single point on HSE06's structure. It is r²SCAN with a share of exact exchange that follows the sheet's calculated screening, from 6% at short range to 100% at long range. Spin–orbit coupling is only in the values that name it, which are single points with any moment along the normal. Each listed charge's lowest state in the main cell was tested by our DFT code's search for lower electronic states. A charged cell is corrected to a lone defect by our own form of the dielectric-slab correction (after Komsa and others, Phys. Rev. X 4, 031044), with r²SCAN+rVV10's static polarisabilities and the far atoms' potentials.", "lab_check_and_known_error": "This kind missed its lab check for levels, sites and ionisation energies, and passed it for the type of doping. The levels were measured by tunnelling in Mo and W dichalcogenides on substrates, while these sheets are free, and are themselves uncertain by 0.1 to 0.35 eV. With spin–orbit shifts added, HSE06's one-electron levels missed 21 measured depths by 0.30 eV on average (14% of the gap, against a mark of 10%), mostly by being shallower, and ordered 87% of clearly different pairs rightly. Its charge transition levels missed 12 by 0.29 eV (15%), the screened hybrid's by 0.27 (14%), and both ordered only 55% rightly. HSE06 had the measured type of doping in 24 of 26 cases, and the site, shape or spin in 10 of 14, some of them measured on thicker crystals, and two hosts' ionisation energies missed by 3% on average. Before doubtful measurements were set aside those were 25 of 29, 10 of 15 and, for three hosts, 6%. No formation energy was checked against a measurement. In r²SCAN+rVV10, and mostly in Mo and W dichalcogenides, a cell about twice as large moved formation energies and levels by 0.02 eV on average (under 1% of the mean energy or gap), though a shallow carrier's can move by 0.2. In that functional VASP repeated 49 formation energies to 0.02 eV on average (0.7% of their mean size), and 99 levels to under 0.01 eV (0.3% of the gap). In 59 cases from across this kind, a search with three times the starts found an HSE06 state that was over 0.1 eV lower (4% of a typical gap) at 10 of 195 charges, by up to 0.85 eV, though at none in a Mo or W dichalcogenide.", "definitions": "A defect counts as named while its guests stay near their sites and no other atom leaves its own by most of a bond. Other defects of the same atoms, such as swaps, weren't searched in full. Charge transition levels are thermodynamic, between the lowest shapes and spins found at each charge, and include the weakly screened energy of charging a sheet in vacuum. Of the band gaps, only the screened hybrid's and G₀W₀'s have that energy too, so a level just beyond another method's edge (a negative depth) can be inside a free sheet's gap. The screened hybrid's depths can be a few tenths of an eV too large, as its gap is mostly wider than G₀W₀'s and lacks spin–orbit coupling. A substrate or a dielectric would narrow the gap, and make donors and acceptors shallower. A carrier spreads over the cell if its mean weight on the outer half of the atoms is over 60% of that on all. A charge that is only such a carrier isn't counted, and a method that doesn't hold a charge has no value for its levels. A defect that is positive at mid-gap acts as a donor, and one that is negative as an acceptor, while a neutral one may still be a deep trap. There two charges are given where a level lies within 0.1 eV, and a neutral defect's spread carrier counts as given up. The screening length is 2π times the in-plane polarisability. One-electron levels are Kohn–Sham eigenvalues above that method's valence band, aligned by the far atoms with no charge correction. They're among the ten bands on either side of the last filled one, less those that spread over the cell. Without spin or spin–orbit coupling each holds two electrons. HSE06's solid reservoirs have r²SCAN+rVV10's cells, which are scaled to its own minimum unless they hold layers, chains or molecules. In a limit that is rich in one of the host's elements, the monolayer sets the other's, and no further compound is considered. A method in which the monolayer is unstable against its elements has no such limits. Heights count from the bent sheet, and nearest atoms are in Å from the defect's middle, with z along the normal. Moments are Hirshfeld's. A small v is a vacancy.", "notes": ["In HSE06 and r²SCAN+rVV10 neutral B_i is metastable, since the same atoms are lower as another defect, which is described at the end. No barrier between them was calculated, and no other neutral value is of that form.", "B_i(+1) is counted, in r²SCAN+rVV10 and the runs that start from it, with another shape. There: One S lies 0.78 Å outwards and 0.63 Å sideways from a site of S, with 1 B at 1.66 Å and 2 Mo at 2.71 Å. From it, that site's other neighbours are 1 Mo at 3.64 Å. One B lies 0.21 Å inwards and 0.68 Å sideways from a site of S, with 1 S at 1.66 Å and 3 Mo at 2.00 and 2.54 (×2) Å.", "At the charge +2, r²SCAN+rVV10 didn't hold a further hole at the defect.", "In r²SCAN+rVV10 the level to the charge -2 lies well inside the conduction band, and isn't listed."], "host_values": {"lattice_constants_Å": {"HSE06": [3.15], "r²SCAN+rVV10": [3.172], "rev-vdW-DF2": [3.17]}, "bonds_in_HSE06_Å": {"Mo–S": [2.39]}, "band_gap_eV": {"HSE06": 2.22, "screened hybrid": 2.75, "r²SCAN+rVV10": 1.77, "rev-vdW-DF2": 1.73, "r²SCAN+rVV10 with spin–orbit coupling": 1.73, "G₀W₀ from r²SCAN, on HSE06's structure": 2.49}, "valence_band_from_the_vacuum_eV": {"HSE06": -6.38, "screened hybrid": -6.66, "r²SCAN+rVV10": -6.16, "rev-vdW-DF2": -6.16, "r²SCAN+rVV10 with spin–orbit coupling": -6.12}, "static_screening_length_in_r²SCAN+rVV10_Å": 42.2, "formation_energy_eV_per_formula_unit": {"HSE06": -2.92, "r²SCAN+rVV10": -2.78, "rev-vdW-DF2": -2.68}}, "formation_energy_when_neutral_eV": {"caution": "Some of these results are doubtful; see the notes after them.", "from α-B": {"HSE06": 3.66, "r²SCAN+rVV10": 3.63, "rev-vdW-DF2": 3.59}, "notes_on_the_results": {"caution": ["At the charge 0 the same atoms were 0.7 eV lower as another defect, in HSE06, which isn't counted."]}}, "energy_released_as_the_free_neutral_atom_joins_the_sheet_eV": {"HSE06": 2.55, "r²SCAN+rVV10": 2.67, "rev-vdW-DF2": 2.6}, "charge_with_the_Fermi_level_at_mid_gap": {"HSE06": "+1 or 0", "screened hybrid": "+1 or 0", "r²SCAN+rVV10": "+1 or 0", "rev-vdW-DF2": "+1"}, "charges_stable_within_the_gap": {"HSE06": [1, 0, -1], "screened hybrid": [1, 0, -1]}, "charge_transition_levels": [{"transition": "(+1/0)", "caution": "Some of these results are doubtful; see the notes after them.", "from_the_vacuum_eV": {"HSE06": -5.2, "screened hybrid": -5.2, "r²SCAN+rVV10": -5.21, "rev-vdW-DF2": -5.16, "r²SCAN+rVV10 with spin–orbit coupling": -5.21}, "above_the_valence_band_eV": {"HSE06": 1.18, "screened hybrid": 1.46, "r²SCAN+rVV10": 0.95, "rev-vdW-DF2": 1.0, "r²SCAN+rVV10 with spin–orbit coupling": 0.91}, "below_the_conduction_band_eV": {"HSE06": 1.04, "screened hybrid": 1.29, "r²SCAN+rVV10": 0.82, "rev-vdW-DF2": 0.73, "r²SCAN+rVV10 with spin–orbit coupling": 0.82}, "notes_on_the_results": {"caution": ["At the charge +1, r²SCAN+rVV10 has another shape or spin than HSE06, and rev-vdW-DF2 starts from that. At the charge 0 the same atoms were 0.7 eV lower as another defect, in HSE06, which isn't counted."]}}, {"transition": "(0/-1)", "caution": "Some of these results are doubtful; see the notes after them.", "from_the_vacuum_eV": {"HSE06": -4.71, "screened hybrid": -4.47, "r²SCAN+rVV10": -4.54, "rev-vdW-DF2": -4.65, "r²SCAN+rVV10 with spin–orbit coupling": -4.54}, "above_the_valence_band_eV": {"HSE06": 1.67, "screened hybrid": 2.19, "r²SCAN+rVV10": 1.62, "rev-vdW-DF2": 1.51, "r²SCAN+rVV10 with spin–orbit coupling": 1.58}, "below_the_conduction_band_eV": {"HSE06": 0.55, "screened hybrid": 0.56, "r²SCAN+rVV10": 0.15, "rev-vdW-DF2": 0.22, "r²SCAN+rVV10 with spin–orbit coupling": 0.15}, "notes_on_the_results": {"caution": ["At the charge 0 the same atoms were 0.7 eV lower as another defect, in HSE06, which isn't counted."]}}], "agreement_of_the_methods": "HSE06, r²SCAN+rVV10 and rev-vdW-DF2 agree on the sign of the formation energy from the elements, and span 0.07 eV, or 2% of the largest. HSE06, screened hybrid, r²SCAN+rVV10 and rev-vdW-DF2 agree on its charge at mid-gap, though a level lies close to there. From the vacuum, the 4 functionals' (+1/0) levels span 0.05 eV, or 2% of HSE06's gap. From the vacuum, the 4 functionals' (0/-1) levels span 0.24 eV, or 11% of HSE06's gap.", "states": [{"charge": 1, "method": "HSE06", "net_spin_μB": 0, "structure": "One B lies 1.38 Å from the sheet's middle plane, bridging two atoms, with 2 S at 1.72 and 1.92 Å and 2 Mo at 2.00 and 2.56 Å. Of the host's atoms, these have drawn apart: Mo–S from 2.39 to 3.43 Å.", "Bader_charges_e": ["B +0.93"], "one_electron_levels_in_the_gap_eV": {"HSE06": ["1.98: empty, 65% on Mo, 29% on S, 6% on B", "2.11: empty, 68% on Mo, 30% on S"], "r²SCAN+rVV10 with spin–orbit coupling": ["1.38 (×2): empty", "1.54 (×2): empty"]}, "charge_correction_eV": 0.78, "nearest_atoms": ["B 0.00 0.00 -1.43", "S 0.51 1.48 -2.15", "S -1.02 -1.62 -1.64", "Mo 0.53 -0.98 0.23", "Mo -1.04 1.97 -0.16", "S 2.10 -1.75 -1.43", "S -2.68 1.06 -1.62", "Mo -2.62 -0.77 -0.03", "S 0.54 1.07 1.43", "Mo 2.08 1.95 -0.16"], "next_states_found": [{"higher_by_eV": {"HSE06": 0.01}, "net_spin_μB": 0, "structure": "One S lies 0.76 Å outwards and 0.65 Å sideways from a site of S, with 1 B at 1.65 Å and 2 Mo at 2.68 Å. From it, that site's other neighbours are 1 Mo at 3.62 Å. One B lies 0.20 Å inwards and 0.68 Å sideways from a site of S, with 1 S at 1.65 Å and 3 Mo at 1.99 and 2.53 (×2) Å."}, {"higher_by_eV": {"HSE06": 0.25}, "net_spin_μB": 0, "structure": "One B lies 0.70 Å from the sheet's middle plane, in a hollow, with 2 S at 1.87 Å and 3 Mo at 1.99 and 2.21 (×2) Å."}]}, {"charge": 0, "method": "HSE06", "net_spin_μB": 1, "structure": "One B lies 1.49 Å from the sheet's middle plane, bridging two atoms, with 2 S at 1.73 and 1.81 Å and 2 Mo at 2.06 and 2.58 Å. Of the host's atoms, these have drawn apart: Mo–S from 2.39 to 3.38 Å. The sheet bends by 0.2 Å across the cell.", "largest_moments_μB": ["Mo 0.67", "Mo 0.10", "Mo 0.06", "S 0.05"], "Bader_charges_e": ["B +1.06"], "one_electron_levels_in_the_gap_eV": {"HSE06": ["0.93: up, filled, 62% on Mo, 33% on S, 6% on B"], "r²SCAN+rVV10 with spin–orbit coupling": ["0.07: filled", "1.03: filled", "1.68: empty"]}, "nearest_atoms": ["B 0.00 0.00 -1.57", "S 0.65 1.50 -2.15", "S -0.89 -1.56 -1.77", "Mo 0.60 -0.99 0.14", "Mo -0.95 1.95 -0.18", "S -2.59 1.04 -1.65", "S 2.19 -1.78 -1.47", "Mo -2.51 -0.80 -0.08", "S 0.63 1.03 1.38", "Mo 2.19 1.94 -0.18"], "next_states_found": [{"higher_by_eV": {"HSE06": 0.12}, "net_spin_μB": 1, "structure": "One B lies 0.47 Å from the sheet's middle plane, in a hollow, with 2 S at 1.98 Å and 3 Mo at 2.00 and 2.17 (×2) Å."}]}, {"charge": -1, "method": "HSE06", "net_spin_μB": 0, "structure": "One B lies in the sheet's middle plane, in a hollow, with 3 Mo at 2.09 Å.", "Bader_charges_e": ["B +0.30"], "one_electron_levels_in_the_gap_eV": {"HSE06": ["0.09: filled, 60% on Mo, 39% on S", "0.44 (×2): filled, 56% on Mo, 33% on S, 11% on B"], "r²SCAN+rVV10 with spin–orbit coupling": ["0.11 (×2): filled", "0.44 (×2): filled", "0.54 (×2): filled"]}, "charge_correction_eV": 0.75, "nearest_atoms": ["B 0.00 0.00 0.00", "Mo 1.81 -1.04 0.00", "Mo 0.00 2.09 0.00", "Mo -1.81 -1.04 0.00", "S 0.00 -1.81 -1.50", "S 1.57 0.91 -1.50", "S 0.00 -1.81 1.50", "S -1.57 0.91 -1.50", "S 1.57 0.91 1.50", "S -1.57 0.91 1.50", "Mo 0.00 -3.65 0.00", "Mo 3.16 1.83 0.00", "Mo -3.16 1.83 0.00"], "next_states_found": [{"higher_by_eV": {"HSE06": 0.61}, "net_spin_μB": 2, "structure": "One B lies 1.31 Å from the sheet's middle plane, bridging two atoms, with 2 S at 1.74 and 1.79 Å and 2 Mo at 2.08 and 2.51 Å. Of the host's atoms, these have drawn apart: Mo–S from 2.39 to 3.43 Å. The sheet bends by 0.2 Å across the cell."}]}], "lowest_neutral_shapes_of_the_search": [{"method": "r²SCAN+rVV10, roughly, in the small cell", "above_the_lowest_eV": 0.0, "net_spin_μB": 1, "structure": "One B lies 0.58 Å from the sheet's middle plane, in a hollow, with 2 S at 1.94 Å and 3 Mo at 2.02 and 2.20 (×2) Å."}, {"method": "r²SCAN+rVV10, roughly, in the small cell", "above_the_lowest_eV": 0.1, "net_spin_μB": 1, "structure": "One B lies in the sheet's middle plane, in a hollow, with 3 Mo at 2.01, 2.03 and 2.24 Å and 2 S at 2.05 Å."}], "the_same_neutral_atoms_as_another_defect": {"lower_by_eV": {"HSE06": 0.74, "r²SCAN+rVV10": 0.78}, "method": "HSE06", "net_spin_μB": 1, "structure": "One S lies 1.14 Å outwards and 0.71 Å sideways from a site of S, with 1 B at 1.67 Å and 1 Mo at 2.74 Å. From it, that site's other neighbours are 2 Mo at 3.58 Å. One B lies 0.19 Å inwards and 0.29 Å sideways from a site of S, with 1 S at 1.67 Å and 3 Mo at 2.22 (×2) and 2.39 Å."}, "run_times": ["r²SCAN+rVV10 single point in our DFT code (48 atoms): 16 s on 4 vCPUs (AMD EPYC).", "r²SCAN+rVV10 rough relaxations of the search, up to eight in turn, in our DFT code, 20 runs (49 atoms): 60 to 3,516 s each on 4 vCPUs (AMD EPYC, Intel Xeon).", "relaxations with a learned potential, and not DFT (49 atoms): 11 s on one shared H100.", "relaxations with the learned potential PET-MAD, and not DFT (49 atoms): 132 s on 16 vCPUs (AMD EPYC).", "r²SCAN+rVV10 single point in our DFT code, 5 runs (108 to 109 atoms): 25 to 84 s each on 16 vCPUs (AMD EPYC).", "r²SCAN+rVV10 relaxation in our DFT code, 12 runs (109 atoms): 56 to 276 s each on 16 vCPUs (AMD EPYC, Intel Xeon).", "HSE06 single point in our DFT code (108 atoms): 13 s on one H200.", "HSE06 relaxation in our DFT code, 12 runs (109 atoms): 11 to 33 s each on one H200.", "r²SCAN+rVV10 search for a lower electronic state in our DFT code, 5 runs (109 atoms): 267 to 655 s each on 16 vCPUs (AMD EPYC, Intel Xeon).", "HSE06 search for a lower electronic state in our DFT code, 4 runs (109 atoms): 29 to 45 s each on one H200.", "HSE06 search for a lower electronic state in our DFT code (109 atoms): 628 s on 32 vCPUs (AMD EPYC).", "screened hybrid single point in our DFT code (108 atoms): 22 s on one H200.", "screened hybrid single point with a search for a lower electronic state in our DFT code, 2 runs (109 atoms): 32 s each on one H200.", "rev-vdW-DF2 single point in our DFT code (108 atoms): 21 s on 16 vCPUs (AMD EPYC).", "rev-vdW-DF2 relaxation with a search for a lower electronic state in our DFT code, 3 runs (109 atoms): 66 to 207 s each on 16 vCPUs (AMD EPYC).", "r²SCAN+rVV10 spin–orbit single point in our DFT code (108 atoms): 10 s on one H200.", "r²SCAN+rVV10 spin–orbit single point with a search for a lower electronic state in our DFT code, 3 runs (109 atoms): 14 to 29 s each on one H200.", "screened hybrid single point with a search for a lower electronic state in our DFT code (109 atoms): 80 s on one H100."]}